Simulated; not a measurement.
{"formula": "Ba2CuTeO6", "space_group": "C2/m", "property": "the electronic and static permittivities, Born charges and optical vibrations at Γ", "method": {"name": "the dielectric response, starting from the crystal as relaxed in B3LYP", "program": "our DFT code", "run_in": "B3LYP", "as_run": ["Our DFT code calculated the response to a field by perturbation theory in B3LYP, for the relaxed crystal, in its magnetic order and averaged over that order's domains."], "by_quantity": ["birefringence: B3LYP, of the electrons alone, at long wavelengths; in size", "refractive index: B3LYP, of the electrons alone, at long wavelengths"], "in_general": "Perturbation theory gives the electronic permittivity and, except in most magnets, the Born charges. Where it can't take the ground state's functional, another stands in. Harmonic vibrations give the ions' part. Against measurements, r²SCAN's electronic permittivity was typically 5% off (HSE06's 2%), at worst 31% high or 66% low, and the top frequency 3%. Across 120 crystals, r²SCAN's static permittivity was typically 4% off below 20, and 21% above. Our DFT code gives the electrons' response and force constants. A repeat uses VASP. Our own scripts take slopes where runs give only forces or Berry phases, impose symmetry and sum rules, find the modes, and apply Gonze and Lee's formulas."}, "structure": {"cell": {"a": 10.808, "b": 5.726, "c": 10.201, "beta": 105.84}, "sites": [["Ba", "4i", 0.1346, 0, 0.3945], ["Ba", "4i", 0.2777, 0, 0.8516], ["Cu", "4i", 0.4165, 0, 0.2118], ["Te", "2a", 0, 0, 0], ["Te", "2d", 0, 0.5, 0.5], ["O", "4i", 0.1521, 0, 0.1487], ["O", "4i", 0.3611, 0, 0.5874], ["O", "8j", 0.0833, 0.2441, 0.9165], ["O", "8j", 0.088, 0.2723, 0.6345]], "relaxed_in": "B3LYP", "starting_structure": "a calculated one from the Open Quantum Materials Database"}, "values": {"electronic_permittivity": 3.85, "static_permittivity": null, "refractive_index": 1.962, "birefringence": 0.162, "lowest_optical_vibration_at_Γ_in_cm⁻¹": null, "highest_vibration_at_Γ_without_the_longitudinal_shift_in_cm⁻¹": null, "highest_vibration_at_Γ_with_the_longitudinal_shift_in_cm⁻¹": null}, "notes_on_the_results": {"notes": ["Our DFT code calculated the response to a field by perturbation theory in B3LYP, for the relaxed crystal, in its magnetic order and averaged over that order's domains.", "Electronic permittivity ε∞, with the ions held: 3.88 along b, and from 3.51 to 4.15 in the plane of a and c, with a mean of 3.85. Well below the gap and above the vibrations, the mean gives a refractive index of 1.962, and the birefringence is 0.162.", "Born charges in e, as means over directions, with their range over an element's sites: Ba +2.75 to +2.78, Cu +2.02, Te +4.56 to +5.51, O −2.19 to −1.98.", "The run for the vibrations at Γ was stopped at our time limit, so neither they nor the static permittivity are given."]}, "run_times": {"this_calculation": ["Our DFT code, B3LYP DFPT Γ-point phonons with their ground state, unfinished (40 atoms, 8 k-points, spin-polarised): 10 h on 32 vCPUs (Intel Xeon).", "Our DFT code, B3LYP single point (40 atoms, 12 k-points, spin-polarised): 51 s on 16 vCPUs (AMD EPYC).", "Our DFT code, B3LYP DFPT permittivity and Born charges with their ground state (40 atoms, 12 k-points, spin-polarised): 52 min on 32 vCPUs (Intel Xeon).", "Together these used 348 vCPU-hours."]}}